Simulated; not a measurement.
{"formula": "ZrAu2", "space_group": "I4/mmm", "property": "cell", "units": {"volume": "Å³ per atom", "a": "Å", "c": "Å"}, "notes": ["A calculated cell leaves out zero-point and thermal expansion, unless its method names them.", "The starting structure is a calculated one from the Materials Project, with 3 atoms in the primitive cell.", "Each ground state has the lowest of a few collinear magnetic orders, which needn't be the real crystal's.", "A method without structure_from relaxed the crystal itself. Its time sums all of its runs on this crystal, with any search of magnetic orders. A method with structure_from starts from that ground state, whose runs its time leaves out, and so does one with relaxed_again_from, which then relaxes the crystal by its own method. Runs on elements and free atoms, which many crystals share, are mostly left out too. Machines differ, so like runs' times can differ severalfold. K-points are counted before symmetry."], "calculated": {"learned potentials": [{"method": "MACE-MPA-0 (a learned potential that was trained on PBE), at its own relaxed structure and not DFT's", "program": "UPET 0.3.1; MACE 0.3.16; ASE 3.30", "calculation": "a look by learned potentials", "values": {"volume": 19.22}, "vCPU_hours": 0.26, "longest_run": "The learned potentials MACE-MPA-0, PET-MAD, PET-OMat and PET-OMATPES, relaxation in each (34 atoms): 36 s on 4 vCPUs (AMD EPYC)", "time_is_shared_with": ["PET-OMATPES", "PET-OMat"]}, {"method": "PET-OMat (a learned potential that was trained on PBE), at its own relaxed structure and not DFT's", "program": "UPET 0.3.1; MACE 0.3.16; ASE 3.30", "calculation": "a look by learned potentials", "values": {"volume": 19.04}, "vCPU_hours": 0.26, "longest_run": "The learned potentials MACE-MPA-0, PET-MAD, PET-OMat and PET-OMATPES, relaxation in each (34 atoms): 36 s on 4 vCPUs (AMD EPYC)", "time_is_shared_with": ["PET-OMATPES", "MACE-MPA-0"]}, {"method": "PET-OMATPES (a learned potential that was trained on r²SCAN), at its own relaxed structure and not DFT's", "program": "UPET 0.3.1; MACE 0.3.16; ASE 3.30", "calculation": "a look by learned potentials", "values": {"volume": 18.77}, "vCPU_hours": 0.26, "longest_run": "The learned potentials MACE-MPA-0, PET-MAD, PET-OMat and PET-OMATPES, relaxation in each (34 atoms): 36 s on 4 vCPUs (AMD EPYC)", "time_is_shared_with": ["PET-OMat", "MACE-MPA-0"]}], "the local density approximation": [{"method": "LDA", "program": "our DFT code", "values": {"volume": 17.84, "a": 3.517, "c": 8.655}, "magnetic_order": "none", "vCPU_hours": 0.072, "longest_run": "Our DFT code, LDA relaxation (3 atoms, 4,000 k-points, 5 steps): 13 s on 4 vCPUs (AMD EPYC)"}], "GGAs": [{"method": "BLYP", "program": "our DFT code", "values": {"volume": 20.21, "a": 3.684, "c": 8.937}, "magnetic_order": "ferromagnetic, undecided", "vCPU_hours": 0.15, "longest_run": "Our DFT code, BLYP single point (6 atoms, 256 k-points, spin-polarised, light settings): 17 s on 4 vCPUs (AMD EPYC)"}, {"method": "PBE", "program": "VASP 6.6.1", "values": {"volume": 19.08, "a": 3.596, "c": 8.849}, "magnetic_order": "ferromagnetic, undecided"}, {"method": "PBE", "program": "our DFT code", "values": {"volume": 19.07, "a": 3.596, "c": 8.849}, "magnetic_order": "none", "vCPU_hours": 0.083, "longest_run": "Our DFT code, PBE single point with band energies (3 atoms, 864 k-points, bands at 336 k-points): 17 s on 4 vCPUs (AMD EPYC)"}, {"method": "PBEsol", "program": "our DFT code", "values": {"volume": 18.26, "a": 3.542, "c": 8.73}, "magnetic_order": "none", "vCPU_hours": 0.076, "longest_run": "Our DFT code, PBEsol relaxation (3 atoms, 4,000 k-points, 5 steps): 12 s on 4 vCPUs (AMD EPYC)"}, {"method": "PBEsol", "program": "VASP 6.6.1", "values": {"volume": 18.26, "a": 3.542, "c": 8.733}, "magnetic_order": "none"}, {"method": "revPBE", "program": "our DFT code", "values": {"volume": 19.39, "a": 3.616, "c": 8.896}, "magnetic_order": "ferromagnetic, undecided", "vCPU_hours": 0.35, "longest_run": "Our DFT code, revPBE single point (6 atoms, 288 k-points, spin-polarised, light settings): 71 s on 4 vCPUs (AMD EPYC)"}, {"method": "RPBE", "program": "our DFT code", "values": {"volume": 19.51, "a": 3.624, "c": 8.913}, "magnetic_order": "antiferromagnetic, undecided", "vCPU_hours": 0.21, "longest_run": "Our DFT code, RPBE single point (6 atoms, 1,944 k-points, spin-polarised): 41 s on 4 vCPUs (AMD EPYC)"}], "GGAs with dispersion forces": [{"method": "BEEF-vdW", "program": "VASP 6.6.1", "values": {"volume": 19.48, "a": 3.614, "c": 8.948}, "magnetic_order": "ferromagnetic, undecided"}, {"method": "optB86b-vdW", "program": "VASP 6.6.1", "values": {"volume": 18.63, "a": 3.566, "c": 8.794}, "magnetic_order": "none"}, {"method": "optB88-vdW", "program": "VASP 6.6.1", "values": {"volume": 19.04, "a": 3.596, "c": 8.833}, "magnetic_order": "none"}, {"method": "PBE+D3", "program": "our DFT code", "values": {"volume": 18.39, "a": 3.547, "c": 8.77}, "magnetic_order": "none", "vCPU_hours": 0.089, "longest_run": "Our DFT code, PBE+D3 single point with band energies (3 atoms, 864 k-points, bands at 348 k-points): 19 s on 4 vCPUs (AMD EPYC)"}, {"method": "rev-vdW-DF2", "program": "VASP 6.6.1", "values": {"volume": 18.7, "a": 3.571, "c": 8.799}, "magnetic_order": "none"}, {"method": "revPBE+D3", "program": "our DFT code", "values": {"volume": 18.09, "a": 3.524, "c": 8.743}, "magnetic_order": "none", "vCPU_hours": 0.09, "longest_run": "Our DFT code, revPBE+D3 single point with band energies (3 atoms, 864 k-points, bands at 348 k-points): 16 s on 4 vCPUs (AMD EPYC)"}, {"method": "rVV10", "program": "VASP 6.6.1", "values": {"volume": 19.59, "a": 3.624, "c": 8.946}, "magnetic_order": "ferromagnetic, undecided"}, {"method": "vdW-DF-cx", "program": "VASP 6.6.1", "values": {"volume": 18.35, "a": 3.546, "c": 8.759}, "magnetic_order": "none"}, {"method": "vdW-DF2", "program": "VASP 6.6.1", "values": {"volume": 20.96, "a": 3.715, "c": 9.109}, "magnetic_order": "ferromagnetic, undecided"}, {"method": "vdW-DF3-opt2", "program": "VASP 6.6.1", "values": {"volume": 18.64, "a": 3.567, "c": 8.79}, "magnetic_order": "none"}], "meta-GGAs": [{"method": "LAK", "program": "VASP 6.6.1", "values": {"volume": 19.8, "a": 3.628, "c": 9.025}, "magnetic_order": "ferromagnetic, undecided"}, {"method": "MS2", "program": "VASP 6.6.1", "notes": ["In our tests on magnetic metals, MS2's runs in VASP on one structure settled in states up to 0.17 eV per atom apart."], "values": {"volume": 18.33, "a": 3.545, "c": 8.751}, "magnetic_order": "ferromagnetic, undecided"}, {"method": "revTPSS", "program": "VASP 6.6.1", "values": {"volume": 18.33, "a": 3.538, "c": 8.786}, "magnetic_order": "none"}, {"method": "r²SCAN", "program": "our DFT code", "values": {"volume": 18.76, "a": 3.572, "c": 8.819}, "magnetic_order": "antiferromagnetic, undecided", "vCPU_hours": 0.45, "longest_run": "Our DFT code, r²SCAN single point (12 atoms, 144 k-points, spin-polarised, light settings): 37 s on 16 vCPUs (Intel Xeon)"}, {"method": "r²SCAN", "program": "VASP 6.6.1", "values": {"volume": 18.75, "a": 3.573, "c": 8.814}, "magnetic_order": "ferromagnetic, undecided"}, {"method": "r²SCAN", "program": "ABINIT 10.8.3", "values": {"volume": 18.78, "a": 3.573, "c": 8.822}, "magnetic_order": "antiferromagnetic, undecided"}, {"method": "r²SCAN+D3", "program": "our DFT code", "values": {"volume": 18.46, "a": 3.55, "c": 8.787}, "magnetic_order": "antiferromagnetic, undecided", "vCPU_hours": 0.33, "longest_run": "Our DFT code, r²SCAN+D3 single point (6 atoms, 288 k-points, spin-polarised, light settings): 19 s on 4 vCPUs (AMD EPYC)"}, {"method": "r²SCAN+D4", "program": "our DFT code", "values": {"volume": 18.61, "a": 3.562, "c": 8.803}, "magnetic_order": "antiferromagnetic, undecided", "vCPU_hours": 0.39, "longest_run": "Our DFT code, r²SCAN+D4 single point (12 atoms, 144 k-points, spin-polarised, light settings): 36 s on 16 vCPUs (Intel Xeon)"}, {"method": "r²SCAN+rVV10", "program": "our DFT code", "values": {"volume": 18.52, "a": 3.554, "c": 8.794}, "magnetic_order": "antiferromagnetic, undecided", "vCPU_hours": 0.54, "longest_run": "Our DFT code, r²SCAN+rVV10 relaxation (3 atoms, 4,000 k-points, spin-polarised, 5 steps): 43 s on 16 vCPUs (Intel Xeon)"}, {"method": "SCAN", "program": "VASP 6.6.1", "values": {"volume": 18.38, "a": 3.56, "c": 8.704}, "magnetic_order": "ferromagnetic, undecided"}], "hybrid functionals": [{"method": "B3LYP", "program": "our DFT code", "values": {"volume": 19.61, "a": 3.645, "c": 8.857}, "magnetic_order": "ferrimagnetic", "vCPU_hours": 6.8, "longest_run": "Our DFT code, B3LYP relaxation (6 atoms, 216 k-points, spin-polarised, 6 steps): 13 min on 16 vCPUs (AMD EPYC)"}, {"method": "HSE06", "program": "our DFT code", "values": {"volume": 18.66, "a": 3.567, "c": 8.8}, "magnetic_order": "antiferromagnetic, undecided", "vCPU_hours": 3.7, "longest_run": "Our DFT code, HSE06 relaxation (6 atoms, 216 k-points, spin-polarised, 4 steps): 7.6 min on 16 vCPUs (AMD EPYC)"}, {"method": "HSE06", "program": "VASP 6.6.1", "values": {"volume": 18.63, "a": 3.555, "c": 8.846}, "magnetic_order": "ferromagnetic"}, {"method": "HSE06+D3", "program": "our DFT code", "values": {"volume": 17.8, "a": 3.506, "c": 8.689}, "magnetic_order": "antiferromagnetic, undecided", "vCPU_hours": 6.4, "longest_run": "Our DFT code, HSE06+D3 relaxation (6 atoms, 216 k-points, spin-polarised, 6 steps): 13 min on 16 vCPUs (Intel Xeon)"}, {"method": "HSEsol", "program": "our DFT code", "values": {"volume": 18.17, "a": 3.537, "c": 8.713}, "magnetic_order": "antiferromagnetic, undecided", "vCPU_hours": 5.6, "longest_run": "Our DFT code, HSEsol relaxation (6 atoms, 216 k-points, spin-polarised, 5 steps): 6.4 min on 16 vCPUs (Intel Xeon)"}, {"method": "PBE0", "program": "our DFT code", "values": {"volume": 18.66, "a": 3.569, "c": 8.789}, "magnetic_order": "antiferromagnetic, undecided", "vCPU_hours": 3.8, "longest_run": "Our DFT code, PBE0 relaxation (6 atoms, 216 k-points, spin-polarised, 4 steps): 5.1 min on 16 vCPUs (Intel Xeon)"}, {"method": "r²SCAN0", "program": "our DFT code", "values": {"volume": 18.52, "a": 3.556, "c": 8.788}, "magnetic_order": "ferrimagnetic, undecided", "vCPU_hours": 6.0, "longest_run": "Our DFT code, r²SCAN0 relaxation (6 atoms, 216 k-points, spin-polarised, 5 steps): 9.4 min on 16 vCPUs (Intel Xeon)"}, {"method": "r²SCANh", "program": "our DFT code", "values": {"volume": 18.66, "a": 3.566, "c": 8.802}, "magnetic_order": "ferrimagnetic, undecided", "vCPU_hours": 3.9, "longest_run": "Our DFT code, r²SCANh relaxation (3 atoms, 432 k-points, spin-polarised, 4 steps): 5.8 min on 16 vCPUs (Intel Xeon)"}]}, "without_a_value": [{"methods": ["AM05 in VASP"], "why": "It gave no result. It stopped with an error."}, {"methods": ["r²SCAN-L in VASP"], "why": "It gave no result. The electrons settled in another state when the bands were calculated."}, {"methods": ["OFR2 in VASP"], "why": "It gave no result. The electrons did not reach self-consistency."}]}